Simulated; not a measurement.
{"formula": "K2(BF4)F2", "space_group": "Cm", "property": "band gap", "method": {"name": "HSE06, without phonons or spin–orbit coupling", "program": "dft", "known_error": "We have no test on such magnets, and in our tests on 44 magnetic insulators of 3d metals HSE06 missed the measured gap by 0.7 eV on average."}, "notes": ["Whether the gap is direct is judged in the zone of the magnetic cell, which is twice as large as the crystal's primitive cell and folds its bands.", "The remaining notes are on the crystal's structure and ground state.", "r²SCAN can choose the wrong magnetic order, or give one to a crystal that really has none."], "caution": "The crystal's structure or ground state is in some doubt; see the notes after the results.", "structure": {"cell": {"a": 9.607, "b": 5.478, "c": 4.99, "beta": 92.66}, "sites": [["K", "2a", 0, 0, 0], ["K", "2a", 0.3031, 0, 0.5123], ["B", "2a", 0.6186, 0, 0.5835], ["F", "2a", 0.5707, 0, 0.8417], ["F", "2a", 0.7635, 0, 0.5757], ["F", "4b", 0.0648, 0.2885, 0.4519], ["F", "4b", 0.28, 0.1775, 0.0165]], "relaxed_in": "r²SCAN", "starting_structure": "a calculated one from the Alexandria database"}, "values": {"band_gap_eV": 4.67, "gap_type": "indirect, but nearly direct", "least_direct_gap_eV": 4.69, "sizes_of_the_largest_moments_within_atomic_spheres_μB": {"F": 0.48}}, "ground_state": {"method": "r²SCAN", "program": "dft", "energy_above_hull_meV_per_atom": 41, "band_gap_eV": 2.67, "magnetic_order": "antiferromagnetic", "kind_of_order_is_decided_in_this_method": false}, "notes_on_the_results": {"notes": ["The remaining notes are on the crystal's structure and ground state.", "The magnetic order is undecided, since the lowest states are too close to rank with confidence.", "The gap depends on the order: in r²SCAN and on the same k-points, another state, with a net moment of 1.0 μB per formula unit, has a gap that is 0.17 eV narrower."]}, "run_times": {"this_property": ["HSE06 single point with band energies (18 atoms, 36 k-points, bands at 8 k-points, spin-polarised): 32 s on 16 vCPUs (AMD EPYC)."]}}